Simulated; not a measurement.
{"formula": "BaTe", "space_group": "Fm-3m", "property": "relaxed structure and ground state", "method": {"name": "r²SCAN+D3", "program": "dft", "in_general": "The crystal is relaxed with density functional theory in a plane-wave PAW code, using r²SCAN+D3, with spin. That is r²SCAN, a meta-GGA functional, with the D3(BJ) correction for dispersion forces. DFT starts from a learned potential's guess (PET-MAD or PET-OMat) where that lies near the starting structure, and from the starting structure too where the guess goes far. A few collinear magnetic orders are tried wherever a moment survives, and the relaxation keeps the starting symmetry unless such an order lowers it. All this is at 0 K, for perfectly ordered crystals, without zero-point energy, spin–orbit coupling or a Hubbard U. D3 adds an attraction between pairs of atoms, whose strength goes by their elements and their numbers of neighbours. It is used with Becke–Johnson damping and without its three-body term. D4 has one, but its pair terms differ too, since they depend on charges and have other fitted numbers. In the binding between layers, chains or molecules, that difference outweighed the triples in about half of 38 crystals that we compared. For some elements the pairs' strength can change abruptly with the number of neighbours, which put steps of up to 75 meV per atom in the energies of their measured crystals as we scaled the cells. Such steps turned up with Cr, Mn, Fe, Co, Ni, Ge, Mo, Tc, Ru, Pd, In, Sn, W, Re, Tl and Pb, though seldom with some of them.", "caveats": ["Spin–orbit coupling, which is left out, may narrow this gap. In our tests on 257 tellurides, pooled over methods from PBE and r²SCAN to hybrids and G₀W₀, it took 0.2 eV off the gap in the median, and up to 0.6."]}, "values": {"volume_Å3_per_atom": 43.25, "density_g_per_cm3": 5.09, "formation_energy_eV_per_atom": -2.126, "band_gap_eV": 1.97, "least_direct_gap_eV": 2.33, "magnetic_order": "none"}, "structure": {"cell": {"a": 7.02}, "sites": [["Ba", "4a", 0, 0, 0], ["Te", "4b", 0.5, 0.5, 0.5]], "relaxed_in": "r²SCAN+D3", "starting_structure": "a measured one from the Crystallography Open Database", "before_relaxation": {"space_group": "Fm-3m", "cell": {"a": 6.986}, "sites": [["Ba", "4a", 0, 0, 0], ["Te", "4b", 0.5, 0.5, 0.5]]}}, "measured": ["Measured at an unlisted temperature: a = 6.986 Å (Wyckoff, Crystal Structures, volume 1, 1963; COD 9008602). The relaxed volume is 1.5% larger."], "notes_on_the_results": {"notes": ["Relaxed BaTe: space group Fm-3m, 2 atoms in the primitive cell, 43.25 Å³ per atom, 5.09 g/cm³", "Neighbours: Ba has 6 Te at 3.51 Å [BaTe₆ octahedron]. Te has 6 Ba at 3.51 Å.", "Formation energy: −2.126 eV per atom, from bcc Ba (space group Im-3m) and trigonal Te (space group P3_121).", "Magnetism: no moments survive from a start with parallel spins.", "Band gap (r²SCAN+D3): 1.97 eV, indirect, from Γ to X. The least direct gap is 2.33 eV, at X. Spin–orbit coupling, which is left out, may narrow this gap. In our tests on 257 tellurides, pooled over methods from PBE and r²SCAN to hybrids and G₀W₀, it took 0.2 eV off the gap in the median, and up to 0.6."]}, "run_times": {"this_calculation": ["r²SCAN+D3 single point (2 atoms, 5×5×5 k-mesh, spin-polarised): 2 s on 4 vCPUs (AMD EPYC).", "r²SCAN+D3 relaxation, 2 runs (2 atoms): 3 s (5×5×5 k-mesh, 4 steps) and 3 s (432 k-points, 3 steps) on 4 vCPUs (AMD EPYC).", "r²SCAN+D3 single point with band energies, 3 runs (2 atoms, 5×5×5 k-mesh): from 1 s (bands at 47 k-points) to 1 s (bands at 6 k-points) on 4 vCPUs (AMD EPYC), summing to 3 s.", "s-dftd3, D3 dispersion energies at several volumes (2 atoms): 1 s on 4 vCPUs (AMD EPYC).", "Together these used 48 vCPU-seconds."]}}